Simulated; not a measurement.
{"formula": "CrPt9Sn2", "space_group": "P4/mmm", "property": "plasma frequency and Fermi velocity", "method": {"name": "r²SCAN", "program": "The DFT code and BoltzTraP2 26.3.1", "known_error": "In our tests on 28 metals, its plasma frequencies missed the measured ones by 13% in the median and were mostly too high, most of all in the magnets Fe and FeSn, at 1.7 and 2.6 times the measured."}, "notes": ["BoltzTraP2 interpolated the bands from 702 irreducible k-points. The sums over the Fermi surface are at 300 K, without spin–orbit coupling. The plasma frequency is Drude's, unscreened. All electrons are taken to have one mean free path λ, which isn't calculated. Correlations that make electrons heavier are left out.", "These are the figures of the magnetic order that is given, and can change much with that order.", "The remaining notes are on the crystal's structure and ground state.", "r²SCAN puts the magnetic metals Cr, Fe and Co too low in energy beside many of their compounds, so one that has been made can seem unstable, most of all where that element is among its competing phases.", "r²SCAN can give a metal moments that are too large, or that the real one lacks, and can choose the wrong order."], "structure": {"cell": {"a": 3.98, "c": 11.984}, "sites": [["Cr", "1a", 0, 0, 0], ["Pt", "1c", 0.5, 0.5, 0], ["Pt", "2e", 0, 0.5, 0.5], ["Pt", "2h", 0.5, 0.5, 0.3309], ["Pt", "4i", 0, 0.5, 0.1594], ["Sn", "2g", 0, 0, 0.3277]], "relaxed_in": "r²SCAN", "starting_structure": "a calculated one from the Alexandria database"}, "values": {"plasma_frequency_eV": 2.8, "rms_fermi_velocity_1e5_m_per_s": 2.24, "resistivity_times_mean_free_path_1e-16_ohm_m2": 16.4, "lowest_plasma_frequency_eV": 2.41, "highest_plasma_frequency_eV": 2.97, "resistivity_times_mean_free_path_along_best_axis_1e-16_ohm_m2": 14.6, "resistivity_times_mean_free_path_along_worst_axis_1e-16_ohm_m2": 21.8, "spin_polarisation_of_current_percent": 21}, "ground_state": {"method": "r²SCAN", "program": "dft", "energy_above_hull_meV_per_atom": 22, "magnetic_order": "ferromagnetic"}, "notes_on_the_results": {"notes": ["The plasma frequency is 2.97 eV in the ab plane and 2.41 along c, with a root mean square of 2.80.", "The resistivity times λ is 14.6 × 10⁻¹⁶ Ω m² in the ab plane and 21.8 along c, with a harmonic mean of 16.4.", "The mean plasma frequency is 2.17 eV for the majority spin and 1.76 eV for the minority spin, which add in squares. In these sums the two spins have 0.72 and 0.23 states per eV and atom, with root-mean-square velocities of 2.00 and 2.85 × 10⁵ m/s. With one relaxation time, the current's spin polarisation is 21%, in favour of the majority spin."]}, "run_times": {"this_property": ["r²SCAN single point with band energies, 8 runs (12 atoms, 648 k-points, spin-polarised): from 19 s (bands at 126 k-points) to 57 s (bands at 320 k-points) on 16 vCPUs (AMD EPYC), summing to 4.8 min.", "BoltzTraP2, band interpolation and Boltzmann transport, 4 runs (12 atoms, 22 bands): from 5 s (50 irreducible k-points) to 8 s (702 irreducible k-points) on 4 vCPUs, summing to 24 s.", "Together these used 78 vCPU-minutes."]}}